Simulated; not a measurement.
{"formula": "FeI2", "space_group": "C2/m", "property": "Bader charges", "method": {"name": "r²SCAN+U+rVV10 (U = 2.5 eV on Fe), with Bader's analysis of the density", "program": "our DFT code", "known_error": "In our tests on over 100 crystals, our DFT code's and VASP's mean charges of an element differed by 0.01 e in the median, and by about 0.3 e at most, in perchlorates, where our DFT code's match a calculation with all the electrons."}, "notes": ["A Bader charge is not an oxidation state: in a salt it's usually smaller, and in an alloy it also counts how the atoms share the space.", "Our own script averages the atoms' charges, and gives any maximum of the density on a bond between two like atoms of a non-metal or metalloid to those atoms.", "The values leave out spin–orbit coupling.", "The remaining notes are on the crystal's structure and ground state.", "In our tests on five chlorides and bromides, the gap in r²SCAN with a U was up to 1.5 eV too narrow.", "With spin–orbit coupling a gap in r²SCAN+U+rVV10 is usually too narrow, so it needn't be nearer the real one than the gap without.", "r²SCAN+U+rVV10 can choose the wrong magnetic order, or give one to a crystal that really has none.", "With a U, an order of the d orbitals can distort a crystal far more than it really does."], "caution": "The crystal's structure or ground state is in some doubt; see the notes after the results.", "values": {"mean_charges_e": {"Fe": 1.07, "I": -0.54}, "mean_basin_volumes_Å3": {"Fe": 13.2, "I": 41.9}}, "structure": {"cell": {"a": 6.956, "b": 4.119, "c": 6.773, "beta": 90.5}, "sites": [["Fe", "2a", 0, 0, 0], ["I", "4i", 0.3326, 0, 0.2397]], "relaxed_in": "r²SCAN+U+rVV10 (U = 2.5 eV on Fe)", "starting_structure": "a calculated one from the Materials Project"}, "ground_state": {"method": "r²SCAN+U+rVV10", "program": "our DFT code", "energy_above_hull_meV_per_atom": 0, "magnetic_order": "antiferromagnetic"}, "notes_on_the_results": {"notes": ["The remaining notes are on the crystal's structure and ground state.", "The crystal's relaxation began in space group P-3m1 with 3 atoms in the primitive cell, and didn't keep that symmetry.", "An estimate puts this formula's other structure higher. It rests on a stored DFT result in our DFT code's r²SCAN+U, shifted by a fit to the scale of our DFT code's r²SCAN+U+rVV10. Only the shift depends on a structure that a learned potential relaxed.", "In rougher runs, whose k-points may differ, another magnetic order has nearly the lowest one's energy, and a gap in r²SCAN+U+rVV10 that is about 0.4 eV narrower."]}, "run_times": {"this_property": ["Our DFT code, r²SCAN+U+rVV10 single point with Bader charges (6 atoms, 192 k-points, spin-polarised): 26 s on 16 vCPUs (AMD EPYC)."]}}